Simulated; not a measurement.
{"step": "MoBr4* → MoBr3* + Br*", "face": "hexagonal MoSi₂(10-11)", "about": "Part of a network of reactions for the thermal atomic layer deposition of MoSi2 on itself. The slab was cut from the crystal at rev-vdW-DF2's lattice (a = 4.612, c = 6.600 Å), and is 6.8 Å thick, with its lowest 45% of atoms held and Si outermost. In rev-vdW-DF2 it had the lowest surface energy, by only 0.7%, of 24 endings of 6 low-index faces that aren't polar, each in its smallest cell, at chemical potentials midway between those of the film's equilibria with its two neighbouring solids. In rev-vdW-DF2's tests of this slab with Cl, CO and an adatom, a finer k-mesh than the energies' moved an energy of adsorption by up to 0.02 eV (1.5%), a wider cell (where the site was the same) by 0.02 eV (1.3%), and more held layers by 0.03 eV (2.0%), where the percentages are of those energies' mean size. The solid MoSi2 of a cycle's reactions is the usual form, against which this one's static energy is +0.028 eV an atom in rev-vdW-DF2. The film is taken to be this form of the crystal, though it may grow in another, or be amorphous.", "method": "Plane-wave PAW DFT in our DFT code. rev-vdW-DF2 made the structures and vibrations, from starts that learned potentials proposed, and r²SCAN+rVV10, optB88-vdW and RPBE are single points on those structures. optB88-vdW is close kin to rev-vdW-DF2, so their agreement shows little, and RPBE has no dispersion, so it binds large fragments too weakly. A star marks what is adsorbed. Each fragment is alone in its cell on a clean face, where a film that grows is crowded and rough. Energies are electronic, with no zero-point energy unless they say so. The slab is Mo18Si42, with its lowest 27 atoms held, in a cell of 1.07 nm² by 22.5 Å, with a dipole correction. Its k-mesh is 2×2 shifted for structures and 3×3 for energies, which are extrapolated from a Gaussian smearing of 0.2 eV. Each energy had a search for lower electronic states. rev-vdW-DF2's also tested for a magnet, and the other methods have spin only where it found one. Wavenumbers are with the slab held still, so by the reduced mass the stretch of a bond to one of its atoms is too low, by up to about half where that atom is much the lighter. Reactants and products are each at their lowest found, and apart, from runs that aren't among those timed here. For a metal complex that any cycle doses, a whole silane, H2, O2, O3 and N2O, that is only among the forms in which it lands from the gas. Free molecules and solids were relaxed in rev-vdW-DF2 too, in cells and meshes of their own, and each method has one cutoff for them and the slab. Atoms count as bonded within 1.22 times the sum of their covalent radii plus 0.1 Å, and hollows of different stacking aren't told apart.", "search": "The learned potential PET-MAD began 18 scans and 40 guesses with the bonds half made, and refined the lowest, which it also tried at 24 other places. Another learned potential climbed from 32 copies of the lowest tops. DFT tried 2 of the lowest paths, and a lower one may exist. Moves between sites and conformers are taken to be faster than the step. One calculator jumped between all these structures, which is the likely cause of any warning on its trajectory's energy.", "known_errors": ["Against 15 barriers of small molecules on Ru, Rh, Ir and NiAl, derived from measurements (three are those of functionals that match molecular beams, one of them RPBE), the mean absolute error was 0.41 eV (46% of the mean size) in rev-vdW-DF2, 0.50 (55%) in r²SCAN+rVV10, 0.35 (39%) in optB88-vdW and 0.16 (18%) in RPBE. On average rev-vdW-DF2 put the 7 from the gas 0.56 eV (77%) too low, the 5 splittings on the surface 0.29 eV (31%) too low and the 3 recombinations 0.28 eV (22%) too high. In rev-vdW-DF2, 29 differences between them of over 0.2 eV (0.87 on average) were 58% off, and 86% had the right sign. So rev-vdW-DF2 missed our pass mark (0.2 eV and 25%, with differences under 50% off and 85% right in sign). RPBE met it. Trends between faces are barely tested. No measured case had a halogen, a precursor or a large ligand, or was on Mo or a silicide.", "In all 26 whole reactions that were checked against tabulated enthalpies (of metal halides, carbonyls and RuO₄), all four methods put the way from the gaseous precursor to the film too far uphill, by a mean 1.6 to 1.9 eV a molecule (47% to 57% of the mean size). Their spread doesn't show this error, and how it's shared among the steps is unknown.", "A random 162 steps were searched again on PET-MAD alone, about three times as hard and from another seed. In rev-vdW-DF2 its top was over 0.1 eV lower (about 14% of a typical barrier) in 24, and that much higher in 11. Only 10 of the lower ones were converged saddles that lead to the products, and those were at most 0.5 eV lower.", "As a test of the program alone, VASP made r²SCAN+rVV10 single points on the same structures for 1099 steps of smaller fragments without spin. Its barriers differed from our DFT code's by a mean 0.004 eV (0.6% of their mean size), and by at most 0.03."], "outcome": "The top is a saddle that was converged on DFT's forces, with a negative curvature along its mode. DFT relaxations from its two sides gave the structures before and after it. Those could stop at 0.05 eV/Å, so either may be a shelf and no true minimum.", "top_above_the_reactants_eV": {"rev-vdW-DF2": 0.15, "r²SCAN+rVV10": 0.15, "optB88-vdW": 0.12, "RPBE": 0.1, "range": "0.05 eV, 38% of their mean size (0.03 eV without RPBE)"}, "top_above_the_free_molecule_eV": {"rev-vdW-DF2": -3.14, "r²SCAN+rVV10": -3.15, "optB88-vdW": -3.0, "RPBE": -1.21, "range": "1.94 eV, 74% of their mean size (0.15 eV without RPBE)", "signs": "agree"}, "reaction_energy_eV": {"rev-vdW-DF2": -0.54, "r²SCAN+rVV10": -0.59, "optB88-vdW": -0.63, "RPBE": -0.56, "range": "0.09 eV, 16% of their mean size (0.09 eV without RPBE)", "signs": "agree"}, "rates": {"about": "By transition-state theory, at kT/h over the highest in free energy of the top and the two sides, with no tunnelling, diffusion or count of equivalent paths. Where two fragments meet, a constant is per site, and is to be multiplied by both coverages. The adsorbate's atoms vibrate harmonically on a rigid slab, with imaginary modes and those under 50 cm⁻¹ raised to that, which understates the entropy of what is loosely bound.", "°C": [200, 300, 400], "forward": {"rev-vdW-DF2_zero_point_change_to_the_top_eV": -0.01, "rev-vdW-DF2_prefactor_over_the_top_at_300_°C_per_s": "4.4e+12", "log10_rate_constant_per_s": {"rev-vdW-DF2": [11.1, 11.4, 11.6], "r²SCAN+rVV10": [11.2, 11.4, 11.6], "optB88-vdW": [11.5, 11.7, 11.8], "RPBE": [11.7, 11.9, 12.0], "range": [0.6, 0.5, 0.4], "range_without_RPBE": [0.4, 0.3, 0.2]}}, "backward": {"rev-vdW-DF2_zero_point_change_to_the_top_eV": -0.01, "rev-vdW-DF2_prefactor_over_the_top_at_300_°C_per_s": "4.4e+12", "log10_rate_constant_per_s": {"rev-vdW-DF2": [5.4, 6.7, 7.6], "r²SCAN+rVV10": [4.9, 6.2, 7.2], "optB88-vdW": [4.8, 6.2, 7.1], "RPBE": [5.7, 6.9, 7.8], "range": [0.9, 0.7, 0.7], "range_without_RPBE": [0.6, 0.5, 0.5]}}, "from_the_gas": {"about": "Of an ideal gas that is trapped at every collision, and then either leaves or takes this step, on 15 sites a nm².", "collisions_per_site_and_s_at_10_Pa": [4000.0, 3600.0, 3300.0], "log10_chance_per_collision": {"rev-vdW-DF2": [0.0, 0.0, 0.0], "r²SCAN+rVV10": [0.0, 0.0, 0.0], "optB88-vdW": [0.0, 0.0, 0.0], "RPBE": [0.0, 0.0, 0.0], "range": [0.0, 0.0, 0.0], "range_without_RPBE": [0.0, 0.0, 0.0]}}}, "in_rev-vdW-DF2": {"apart": {"MoBr4*": "Mo to 1 Mo and 3 Si; Br to 1 Mo; Br to 2 Si (×2)", "MoBr3*": "Mo to 2 Mo and 3 Si; Br to 1 Mo and 2 Si; Br to 1 Si", "Br*": "Br to 1 Mo and 1 Si"}, "along_the_path": {"before": {"eV_against_the_top_on_the_structures_mesh": -0.13, "parting_Mo1–Br5_Å": 2.82, "bonded": "Mo to 1 Mo and 3 Si; Br to 1 Mo; Br to 2 Si (×2)"}, "top": {"eV_against_the_top_on_the_structures_mesh": 0.0, "parting_Mo1–Br5_Å": 3.58, "bonded": "Mo to 2 Mo and 3 Si; Br to 1 Mo; Br to 1 Si (×2)"}, "after": {"eV_against_the_top_on_the_structures_mesh": -0.08, "parting_Mo1–Br5_Å": 4.09, "bonded": "Mo to 2 Mo and 3 Si; Br to 1 Mo; Br to 1 Si (×2)"}}, "at_the_top": {"bonds_to_the_slab_Å": {"Mo1–Si(s)": [2.4, 2.41, 2.48], "Mo1–Mo(s)": [3.08, 3.46], "Br3–Mo(s)": [2.64], "Br4–Si(s)": [2.39], "Br5–Si(s)": [2.34]}, "own_bonds_Å": {"Mo1–Br2": 2.49, "Mo1–Br3": 2.54, "Mo1–Br4": 2.96}, "bader_charge_e": -1.3, "bader_charges_e": {"Mo1": 0.67, "Br2": -0.45, "Br3": -0.42, "Br4": -0.52, "Br5": -0.57}, "work_function_eV": {"clean": 5.07, "with_it": 5.25}, "d_band_centre_of_the_bonded_atoms_when_clean_eV": -0.2, "largest_move_of_a_slab_atom_Å": 1.05, "wavenumbers_cm-1": "26i 45 47 56 64 68 76 95 135 141 156 168 202 233 258", "structure_Å": "Mo1 0.00 0.00 1.01; Br2 -0.43 -0.11 3.46; Br3 1.99 -1.57 1.24; Br4 1.47 2.41 1.91; Br5 -2.32 2.63 1.74; Mo(s) -0.80 -0.90 -2.23; Mo(s) 2.19 -0.40 -1.12; Si(s) 0.18 1.31 -1.08; Si(s) -2.20 -0.10 0.06; Si(s) -0.85 -2.15 0.31; Si(s) 1.25 3.60 -0.15; Si(s) -2.88 2.48 -0.53"}}, "doubts": ["Some of these results are doubtful; see the notes after them."], "notes_on_the_results": {"doubts": ["MoBr4* moves an atom of the slab by 1.02 Å, so it doesn't simply lie on the face as that was cut.", "MoBr3* moves an atom of the slab by 1.16 Å, so it doesn't simply lie on the face as that was cut.", "Br* moves an atom of the slab by 0.8 Å, so it doesn't simply lie on the face as that was cut.", "The top moves an atom of the slab by 1.05 Å, so it doesn't simply lie on the face as that was cut.", "On PET-MAD the molecule broke as it landed in 12 of 112 tries, so it probably also has a faster way to split than this one."]}, "run_times": ["a search for a fragment's poses with the learned potential PET-MAD (65 atoms): 690 s on 16 vCPUs (AMD EPYC).", "a search for a step's saddles with the learned potential PET-MAD (65 atoms): 1,243 s on 16 vCPUs (Intel Xeon).", "rev-vdW-DF2 search for a saddle and its ends in our DFT code, with the learned potential PET-MAD choosing the steps (65 atoms): 942 s on 16 vCPUs (Intel Xeon).", "rev-vdW-DF2 relaxation of a slab in our DFT code (60 atoms): 35 s on 16 vCPUs (Intel Xeon).", "rev-vdW-DF2 single point on a slab in our DFT code, with a search for lower electronic states, 3 runs (60 to 65 atoms): 17 to 202 s each on 16 vCPUs (AMD EPYC).", "r²SCAN+rVV10 single point on a slab in our DFT code, with a search for lower electronic states, 2 runs (60 to 65 atoms): 61 s each on 16 vCPUs (AMD EPYC).", "optB88-vdW single point on a slab in our DFT code, with a search for lower electronic states, 2 runs (60 to 65 atoms): 23 to 101 s each on 16 vCPUs (AMD EPYC, Intel Xeon).", "RPBE single point on a slab in our DFT code, with a search for lower electronic states, 2 runs (60 to 65 atoms): 18 to 34 s each on 16 vCPUs (AMD EPYC, Intel Xeon).", "searches for saddles and their ends with a learned potential, and not DFT (65 atoms): 23 s on one shared H100.", "rev-vdW-DF2 force constants of an adsorbate by finite differences in our DFT code (65 atoms): 360 s on 16 vCPUs (Intel Xeon)."]}